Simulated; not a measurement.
{"formula": "CsMnAs", "space_group": "P4/nmm", "property": "phonon spectrum", "method": {"name": "harmonic phonons by finite displacements in r²SCAN+rVV10", "program": "The DFT code for the forces and phonopy 4.13 for the interpolation, with our own scripts for the force constants and sums", "known_error": "In our tests of r²SCAN on magnetic insulators, mostly with a U, the highest optical frequency at Γ, without any longitudinal shift, was typically 1% from the measured one and at worst 35% (17 crystals), and the entropy, which lacks the spins' part, up to 22% too low (4)."}, "notes": ["The force constants are from frozen waves at 6 distinct wavevectors, on a superlattice that is at least 8 Å across.", "The LO–TO splitting is from Born charges and ε∞ found by perturbation theory with PBEsol+U, on the crystal as relaxed in PBEsol+U, with a U of 3.9 eV on Mn, so the longitudinal modes and the highest frequency are less sure than the rest.", "The optical frequencies at Γ are without the shift of the longitudinal modes.", "The sums over the modes are given whether or not the crystal survives to each temperature, and leave out anharmonicity, thermal expansion and the spins' part.", "An instability between the calculated wavevectors could be missed, as could a weak one to a uniform strain.", "The Debye temperature is that of a Debye spectrum with the same mean frequency, and can lie far from the usual one, which rests on the sound waves.", "The dispersion's lines are in the reciprocal axes of the conventional cell, and run from Γ up to the wave that doubles the primitive cell. A point with * is interpolated, which is least sure for the lowest branches, and can make a real mode imaginary. At ζ = 0 the longitudinal modes have their shift for that direction. On a superlattice under 10 Å across, a low mode with * can be off by half or more, as one was in our test of HfVGe.", "The remaining notes are on the crystal's structure and ground state.", "Without a U, the gap in r²SCAN+rVV10 of a compound with moments on an open d shell can be several times too narrow.", "r²SCAN+rVV10 can choose the wrong magnetic order, or give one to a crystal that really has none."], "caution": "Some of these results are doubtful; see the notes after them.", "structure": {"origin_choice": 2, "cell": {"a": 4.388, "c": 8.78}, "sites": [["Cs", "2c", 0.25, 0.25, 0.3536], ["Mn", "2a", 0.75, 0.25, 0], ["As", "2c", 0.25, 0.25, 0.8412]], "relaxed_in": "r²SCAN+rVV10", "starting_structure": "a calculated one from the Materials Project"}, "values": {"has_imaginary_modes": false, "highest_frequency_cm-1": 230, "optical_frequencies_at_gamma_cm-1": [62, 62, 80, 80, 80, 92, 113, 113, 157, 163, 199, 199, 199, 199, 224], "highest_longitudinal_frequency_at_gamma_cm-1": 230, "frequencies_at_zone_boundary_cm-1": {"Z": [26, 26, 32, 52, 52, 68, 83, 83, 109, 112, 112, 157, 162, 199, 199, 199, 199, 228], "X": [51, 51, 60, 60, 77, 77, 93, 93, 102, 102, 154, 154, 176, 176, 199, 199, 209, 209], "R": [55, 55, 60, 60, 67, 67, 93, 93, 106, 106, 154, 154, 177, 177, 199, 199, 208, 208], "M": [57, 57, 71, 71, 74, 74, 110, 110, 112, 112, 152, 152, 166, 166, 190, 190, 216, 216], "A": [59, 59, 71, 71, 72, 72, 110, 110, 113, 113, 153, 153, 166, 166, 190, 190, 216, 216]}, "dispersion_cm-1": {"(ζ, 0, 0)": {"ζ = 0": [0, 0, 0, 62, 62, 80, 80, 84, 92, 113, 113, 157, 163, 199, 199, 199, 224, 228], "ζ = 1/8*": [21, 22, 32, 61, 62, 70, 80, 94, 94, 111, 118, 157, 161, 198, 199, 199, 222, 226], "ζ = 1/4*": [41, 41, 58, 59, 62, 62, 81, 97, 104, 108, 130, 157, 159, 195, 199, 199, 216, 221], "ζ = 3/8*": [50, 54, 54, 61, 66, 75, 85, 100, 102, 105, 144, 158, 164, 187, 199, 199, 210, 214], "ζ = 1/2": [51, 51, 60, 60, 77, 77, 93, 93, 102, 102, 154, 154, 176, 176, 199, 199, 209, 209]}, "(ζ, ζ, 0)": {"ζ = 0": [0, 0, 0, 62, 62, 80, 80, 84, 92, 113, 113, 157, 163, 199, 199, 199, 224, 228], "ζ = 1/8*": [29, 30, 45, 59, 64, 66, 83, 94, 98, 116, 117, 155, 160, 196, 199, 201, 220, 226], "ζ = 1/4*": [48, 51, 57, 62, 68, 74, 94, 95, 107, 123, 127, 150, 159, 187, 197, 200, 213, 221], "ζ = 3/8*": [55, 56, 62, 71, 72, 79, 97, 107, 113, 122, 142, 150, 163, 175, 193, 193, 214, 217], "ζ = 1/2": [57, 57, 71, 71, 74, 74, 110, 110, 112, 112, 152, 152, 166, 166, 190, 190, 216, 216]}, "(0, 0, ζ)": {"ζ = 0": [0, 0, 0, 62, 62, 80, 80, 80, 105, 113, 113, 157, 163, 199, 199, 199, 199, 230], "ζ = 1/8*": [9, 9, 11, 61, 61, 79, 80, 80, 106, 113, 113, 157, 163, 199, 199, 199, 199, 230], "ζ = 1/4*": [17, 17, 21, 57, 57, 75, 82, 82, 107, 113, 113, 157, 162, 199, 199, 199, 199, 229], "ζ = 3/8*": [23, 23, 29, 53, 53, 70, 83, 83, 109, 112, 112, 157, 162, 199, 199, 199, 199, 229], "ζ = 1/2": [26, 26, 32, 52, 52, 68, 83, 83, 109, 112, 112, 157, 162, 199, 199, 199, 199, 228]}}, "density_of_states": {"bin_width_cm-1": 20, "percent_of_modes": [0, 2, 14, 16, 10, 12, 3, 10, 6, 13, 11, 1]}, "mean_frequency_cm-1": 124, "mean_frequency_by_element_cm-1": {"Cs": 67, "Mn": 161, "As": 144}, "debye_temperature_of_the_mean_frequency_K": 237, "widest_gap_cm-1": 0, "zero_point_energy_meV_per_atom": 23.0, "vibrational_free_energy_meV_per_atom": {"50 K": 22, "100 K": 15, "200 K": -11, "298 K": -49, "600 K": -208, "1000 K": -480}, "vibrational_entropy_J_per_K_mol_atoms": {"50 K": 6.8, "100 K": 17.3, "200 K": 32.1, "298 K": 41.5, "600 K": 58.6, "1000 K": 71.3}, "isochoric_heat_capacity_J_per_K_mol_atoms": {"50 K": 11.1, "100 K": 18.9, "200 K": 23.1, "298 K": 24.1, "600 K": 24.7, "1000 K": 24.9}, "isochoric_specific_heat_at_298_K_J_per_g_K": 0.275, "mean_on_site_force_constant_N_per_m": {"Cs": 38, "Mn": 91, "As": 103}, "rms_displacement_along_one_axis_at_298_K_Å": {"Cs": 0.128, "Mn": 0.104, "As": 0.102}, "rms_displacement_along_one_axis_at_0_K_Å": {"Cs": 0.046, "Mn": 0.048, "As": 0.044}, "rms_displacement_by_axis_at_298_K_Å": {"Cs": {"c": 0.123, "perpendicular to c": 0.13}, "Mn": {"c": 0.113, "perpendicular to c": 0.099}, "As": {"c": 0.115, "perpendicular to c": 0.095}}}, "ground_state": {"method": "r²SCAN+rVV10", "program": "dft", "energy_above_hull_meV_per_atom": 0, "magnetic_order": "antiferromagnetic"}, "notes_on_the_results": {"notes": ["The zone's boundary is listed only where a wave doubles the cell. The softest mode there has 41% of its kinetic energy on Cs, 34% on As and 26% on Mn, and moves the atoms mostly perpendicular to c.", "The spectrum has no gap wider than 6 cm⁻¹.", "The displacements are rough, since they rest on long waves that slide layers, chains or molecules past one another.", "The forces are those of its calculated antiferromagnetic order at 0 K."]}, "run_times": {"this_property": ["r²SCAN+rVV10 single point (12 atoms, 64 k-points, spin-polarised): 27 s on 4 vCPUs (AMD EPYC).", "r²SCAN+rVV10 single point, 19 runs (spin-polarised): from 12 s (12 atoms, 64 k-points) to 34 s (24 atoms, 32 k-points) on 16 vCPUs (AMD EPYC), summing to 7.6 min.", "PBEsol+U single point, 2 runs (12 atoms, spin-polarised): 12 s (32 k-points) and 17 s (144 k-points) on 4 vCPUs (AMD EPYC).", "PBEsol+U relaxation (12 atoms, 32 k-points, spin-polarised, 5 steps): 17 s on 4 vCPUs (AMD EPYC).", "PBEsol+U single point with band energies (12 atoms, 144 k-points, bands at 64 k-points, spin-polarised): 14 s on 16 vCPUs (AMD EPYC).", "PBEsol+U single point with band energies, 5 runs (12 atoms, 144 k-points, spin-polarised): from 16 s (bands at 6 k-points) to 25 s (bands at 9 k-points) on 4 vCPUs (AMD EPYC), summing to 1.9 min.", "PBEsol+U DFPT permittivity and Born charges with their ground state (12 atoms, 64 k-points, further k-points of its own for the field's response, spin-polarised): 42 s on 16 vCPUs (AMD EPYC).", "phonopy, phonon spectrum and thermal properties from given force constants (6 atoms): 2 s on 4 vCPUs (AMD EPYC).", "phonopy, phonon density of states from given force constants (6 atoms): 2 s on 4 vCPUs (AMD EPYC).", "phonopy, phonon dispersion from given force constants (6 atoms): 2 s on 4 vCPUs (AMD EPYC).", "Together these used 2.5 vCPU-hours."]}}